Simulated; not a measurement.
{"formula": "Sr6Pd2Cu", "space_group": "C2/m", "property": "optical response and colour of a metal", "method": {"name": "r²SCAN+rVV10", "program": "dft", "known_error": "In our tests on 21 metals, its reflectance near 633 nm missed the measured one by 4 percentage points in the median, but by 19 to 28 in copper, TiN and AuAl₂, and in an earlier test by 38 in VN."}, "notes": ["The spectrum is that of independent particles, without local fields or spin–orbit coupling. The free electrons' damping isn't calculated, but taken as 0.1 eV. The transitions between bands are smeared by 0.1 eV, and their lifetimes, which would smooth peaks and dips, are left out.", "A reflectance is a flat surface's at normal incidence, and the colour is that of its mirror reflection in daylight. They and ε are means over polarisations. The film is free-standing and has that mean ε, and the sunlight is AM1.5G. The sphere is far smaller than the wavelength, and a value for a range is a mean over photon energy.", "Local fields would change ε most for light polarised perpendicular to its layers.", "The lowest plasmon is taken as the first energy at which ε₁ rises through zero with an ε₂ under 2, or under 5 if that zero is sharp. The strongest peak of energy loss can lie far higher."], "values": {"unscreened_plasma_energy_of_free_electrons_eV": 3.01, "least_unscreened_plasma_energy_over_polarisations_eV": 2.66, "polarisation_of_plasmon_and_onset": "in the direction in which the crystal conducts best", "lowest_plasmon_eV": 4.48, "interband_onset_eV": null, "width_of_clear_window_above_plasmon_eV": 0.0, "reflectance_percent": {"450 nm": 39, "550 nm": 55, "633 nm": 65, "650 nm": 66}, "permittivity_at_633_nm": {"ε1": -7.1, "ε2": 6.7}, "interband_ε2": {"0.5 eV": 32, "0.75 eV": 29, "1 eV": 24, "1.25 eV": 22, "1.5 eV": 17, "2 eV": 6.1, "3 eV": 4.7, "5 eV": 2.3}, "plasmonic_quality_−ε1/ε2_at_633_nm": 1.1, "colour_CIELAB": {"L*": 79, "a*": 4, "b*": 17, "C*": 18}, "sunlight_absorbed_by_an_opaque_piece_percent": 41, "daylight_through_a_10_nm_film_percent": 57, "width_of_hyperbolic_range_eV": 0.0, "absorption_of_a_small_sphere_in_water_um2_per_um3": {"400 to 700 nm": 46, "700 to 1350 nm": 7.3}, "mean_interband_ε2_from_800_to_2500_nm": 25}, "structure": {"cell": {"a": 18.835, "b": 4.407, "c": 8.605, "beta": 101.3}, "sites": [["Sr", "4i", 0.1656, 0, 0.0918], ["Sr", "4i", 0.1699, 0, 0.5754], ["Sr", "4i", 0.4968, 0, 0.7507], ["Pd", "4i", 0.3342, 0, 0.6686], ["Cu", "2a", 0, 0, 0]], "relaxed_in": "r²SCAN+rVV10", "starting_structure": "a calculated one from the Alexandria database"}, "ground_state": {"method": "r²SCAN+rVV10", "program": "dft", "energy_above_hull_meV_per_atom": 85, "magnetic_order": "none"}, "notes_on_the_results": {"notes": ["The free electrons' plasma energy is 3.01 eV (3.6 at 34° from c, 2.7 at 45° from a and 2.7 along b). The plasmon is given for light polarised in the direction in which the crystal conducts best. With the transitions between bands, the lowest plasmon lies at 4.48 eV, where that polarisation's ε₁ rises through zero and ε₂, with the free electrons' part, is 2.0.", "For light polarised in the direction in which the crystal conducts best, the ε₂ of the transitions between bands is already over 1 at 0.3 eV, the lowest energy that is looked at, so no onset is given. It is over 1 at the plasmon, so no clear window, in which it would stay under 1, opens there.", "At 633 nm, depending on the polarisation, the reflectance runs from 62 to 69%, a contrast of 8 points by the unrounded values.", "Between 0.5 and 5 eV, a small sphere of it in water absorbs with its most prominent peak at 3.96 eV, where its cross-section for each volume is 92 μm² per μm³ and ε is −1.5 + 2.9i for the polarisation that absorbs most. The sphere's plasmon needs ε₁ near −3.5 and a small ε₂.", "From 4.87 eV to 5.71 eV, ε₁ is negative for one polarisation and positive for another, and that is the widest of several such stretches. But to count as hyperbolic it has to be larger in size than ε₂ in both, and no such range is 0.05 eV wide. Within that stretch it comes nearest at 5.56 eV, where ε is −0.95 + 2.1i at 37° from c and 0.17 + 2.2i along b."]}, "run_times": {"this_property": ["r²SCAN+rVV10 single point with independent-particle optics (9 atoms, 200 k-points, 100-point k-mesh for the optics, 191 bands, k·p interpolation between the k-points): 64 s on 16 vCPUs (AMD EPYC)."]}}